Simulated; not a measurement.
{"formula": "EuPt2", "space_group": "Fd-3m", "property": "optical response and colour of a metal", "method": {"name": "r²SCAN", "program": "dft", "known_error": "In our tests on 21 metals, its reflectance near 633 nm missed the measured one by 4 percentage points in the median, but by 19 to 28 in copper, TiN and AuAl₂, and in an earlier test by 38 in VN."}, "notes": ["The spectrum is that of independent particles, without local fields or spin–orbit coupling. The free electrons' damping isn't calculated, but taken as 0.1 eV. The transitions between bands are smeared by 0.1 eV, and their lifetimes, which would smooth peaks and dips, are left out.", "A reflectance is a flat surface's at normal incidence, and the colour is that of its mirror reflection in daylight. They and ε are means over polarisations. The film is free-standing and has that mean ε, and the sunlight is AM1.5G. The sphere is far smaller than the wavelength, and a value for a range is a mean over photon energy.", "These are the figures of the magnetic order that is given, and can change much with that order. The plasma energy and colour can be far off if the moments are false. r²SCAN misplaces the f levels of Eu, so the transitions from or to them are unreliable.", "The lowest plasmon is taken as the first energy at which ε₁ rises through zero with an ε₂ under 2, or under 5 if that zero is sharp. The strongest peak of energy loss can lie far higher. Over 8 eV ε₁ often grazes zero, so the plasmon can be many eV wide, and another zero could have counted. Its energy hasn't been tested against measurement.", "The remaining notes are on the crystal's structure and ground state.", "r²SCAN puts Eu's filled 4f levels too high, which narrows the gap of a compound of divalent Eu or closes it, and its volume can be 5% too small.", "r²SCAN can choose the wrong magnetic order in a metal."], "caution": "The crystal's structure or ground state is in some doubt; see the notes after the results.", "structure": {"origin_choice": 2, "cell": {"a": 7.744}, "sites": [["Eu", "8a", 0.125, 0.125, 0.125], ["Pt", "16d", 0.5, 0.5, 0.5]], "relaxed_in": "r²SCAN", "starting_structure": "a measured one from the Crystallography Open Database"}, "values": {"unscreened_plasma_energy_of_free_electrons_eV": 4.17, "lowest_plasmon_eV": 12.72, "interband_onset_eV": null, "reflectance_percent": {"450 nm": 56, "550 nm": 59, "633 nm": 61, "650 nm": 61}, "permittivity_at_633_nm": {"ε1": -4.4, "ε2": 27}, "interband_ε2": {"0.5 eV": 56, "0.75 eV": 47, "1 eV": 31, "1.25 eV": 21, "1.5 eV": 23, "2 eV": 25, "3 eV": 12, "5 eV": 5.8}, "plasmonic_quality_−ε1/ε2_at_633_nm": 0.16, "colour_CIELAB": {"L*": 82, "a*": 0, "b*": 3, "C*": 3}, "sunlight_absorbed_by_an_opaque_piece_percent": 40, "daylight_through_a_10_nm_film_percent": 20, "absorption_of_a_small_sphere_in_water_um2_per_um3": {"400 to 700 nm": 16, "700 to 1350 nm": 5.4}, "mean_interband_ε2_from_800_to_2500_nm": 34}, "ground_state": {"method": "r²SCAN", "program": "dft", "energy_above_hull_meV_per_atom": 0, "magnetic_order": "ferromagnetic"}, "notes_on_the_results": {"notes": ["The mean ε₁ first rises through zero at 1.34 eV, but with an ε₂ of 21 that is too damped to count as a plasmon. The lowest zero that is sharp, or has little loss, is the plasmon at 12.72 eV.", "Up to 8 eV, the mean ε₂ of the transitions between bands has local peaks of 29 at 1.8 eV and 5.8 at 7.2 eV. It is already over 1 at 0.3 eV, the lowest energy that is looked at, so no onset is given. A clear window, in which it stays under 1 just above the plasmon, is looked for only where the plasmon lies under 5 eV.", "The absorption of a small sphere of it in water has no strong, clear peak between 0.5 and 5 eV, but rises to 73 μm² per μm³ by 5 eV. The sphere's plasmon needs ε₁ near −3.5 and a small ε₂.", "The remaining notes are on the crystal's structure and ground state.", "Spin–orbit coupling takes the ground state's density of states at the Fermi level from 1.00 to 1.24 per eV per atom. So large a change may come from a sharp peak, and is then unreliable."]}, "run_times": {"this_property": ["r²SCAN single point with independent-particle optics (6 atoms, 9×9×9 k-mesh, 79 empty bands, spin-polarised): 10 min on 4 vCPUs (AMD EPYC)."]}}